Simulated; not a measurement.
{"formula": "Bi2MgTe4", "space_group": "R-3m", "property": "infrared spectrum", "method": {"name": "r²SCAN+rVV10, from the harmonic vibrations at Γ and the Born charges, with the response to a field in r²SCAN", "program": "dft", "known_error": "In our tests of r²SCAN on 200 measured infrared and Raman lines of 41 crystals, half of the frequencies were within 1.6% and nine in ten within 7%, soft ones worst, but no intensity was compared with a measurement."}, "notes": ["By symmetry, the optical modes are 3A1g + 3Eg, seen in Raman spectra alone; and 3A2u + 3Eu, seen in infrared spectra alone.", "Only a few kinds of bond are examined in naming a mode's motion, so it may also stretch others.", "The lines are at their harmonic, transverse frequencies. Stability away from Γ wasn't calculated. Intensities are areas, averaged over directions and for a mole of the formula as it's written. A relative one has the largest as 100, and is null where symmetry forbids the line. Brackets give the direction of the field that is absorbed. Only the main shares of the kinetic energy are given.", "The remaining notes are on the crystal's structure and ground state.", "The ground state's two gaps alone don't show whether spin–orbit coupling has inverted the bands.", "Without spin–orbit coupling, the gap in r²SCAN+rVV10 of a compound of Pb, Bi or Po can be far wider than the real one, as it is in PbTe and Bi₂Te₃.", "With spin–orbit coupling a gap in r²SCAN+rVV10 is usually too narrow, unless the bands are inverted, so it needn't be nearer the real one than the gap without."], "caution": "Some of these results are doubtful; see the notes after them.", "structure": {"cell": {"a": 4.347, "c": 41.814}, "sites": [["Bi", "6c", 0, 0, 0.4224], ["Mg", "3a", 0, 0, 0], ["Te", "6c", 0, 0, 0.1301], ["Te", "6c", 0, 0, 0.2947]], "relaxed_in": "r²SCAN+rVV10", "starting_structure": "a calculated one, made by putting other elements into a structure from the Materials Project or the Crystallography Open Database and relaxing it with the learned potential PET-OMat"}, "values": {"infrared_active_lines": 6, "strongest_line_cm-1": 171, "its_intensity_km_per_mol": 1022, "total_intensity_km_per_mol": 3575, "highest_polar_longitudinal_frequency_cm-1": 237, "lines": [{"frequency_cm-1": 28, "symmetry": "Eg", "relative_intensity": null, "raman_active": true, "kinetic_energy": "Bi 66%, Te 34%"}, {"frequency_cm-1": 46, "symmetry": "A1g", "relative_intensity": null, "raman_active": true, "kinetic_energy": "Bi 53%, Te 47%"}, {"frequency_cm-1": 55, "symmetry": "Eu (⊥ c)", "relative_intensity": 84, "raman_active": false, "kinetic_energy": "Te 60%, Bi 37%", "motion": "stretches Bi–Te"}, {"frequency_cm-1": 69, "symmetry": "Eg", "relative_intensity": null, "raman_active": true, "kinetic_energy": "Te 83%, Bi 17%", "motion": "stretches Bi–Te"}, {"frequency_cm-1": 88, "symmetry": "A2u (∥ c)", "relative_intensity": 10, "raman_active": false, "kinetic_energy": "Te 86%", "motion": "stretches Bi–Te"}, {"frequency_cm-1": 100, "symmetry": "Eu (⊥ c)", "relative_intensity": 87, "raman_active": false, "kinetic_energy": "Te 76%, Bi 17%", "motion": "stretches Bi–Te"}, {"frequency_cm-1": 111, "symmetry": "Eg", "relative_intensity": null, "raman_active": true, "kinetic_energy": "Te 83%, Bi 17%", "motion": "stretches Bi–Te"}, {"frequency_cm-1": 119, "symmetry": "A1g", "relative_intensity": null, "raman_active": true, "kinetic_energy": "Te 100%"}, {"frequency_cm-1": 142, "symmetry": "A2u (∥ c)", "relative_intensity": 17, "raman_active": false, "kinetic_energy": "Te 57%, Bi 40%", "motion": "stretches Bi–Te"}, {"frequency_cm-1": 152, "symmetry": "A1g", "relative_intensity": null, "raman_active": true, "kinetic_energy": "Te 53%, Bi 47%", "motion": "stretches Bi–Te"}, {"frequency_cm-1": 171, "symmetry": "Eu (⊥ c)", "relative_intensity": 100, "raman_active": false, "kinetic_energy": "Mg 88%", "motion": "stretches Mg–Te"}, {"frequency_cm-1": 215, "symmetry": "A2u (∥ c)", "relative_intensity": 52, "raman_active": false, "kinetic_energy": "Mg 93%", "motion": "stretches Mg–Te"}]}, "ground_state": {"method": "r²SCAN+rVV10", "program": "dft", "energy_above_hull_meV_per_atom": 9, "magnetic_order": "none"}, "notes_on_the_results": {"notes": ["The second strongest line, at 100 cm⁻¹, is 87% as strong as the strongest, so a small error could make them change places.", "The Born charges, as means over directions and each element's atoms, are 4.84 for Bi, 3.73 for Mg and −3.35 for Te. A line's dipole needn't follow from the mean Born charges, since their principal values run from 2.44 to 6.03 for Bi and from −4.52 to −0.81 for Te.", "Spin–orbit coupling more than halves the gap in r²SCAN+rVV10, so these values, which leave it out, may be far off."]}, "run_times": {"this_property": ["r²SCAN+rVV10 finite-difference Γ-point phonons with their ground state (7 atoms, 98 k-points): 24 s on 16 vCPUs (AMD EPYC).", "r²SCAN DFPT permittivity and Born charges with their ground state (7 atoms, 98 k-points, 392-point k-mesh for the density and further k-points of its own for the field's response): 47 s on 16 vCPUs (AMD EPYC).", "Together these used 19 vCPU-minutes."]}}